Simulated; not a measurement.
{"formula": "Y2CuGe", "space_group": "Amm2", "property": "plasma frequency and Fermi velocity", "method": {"name": "r²SCAN", "program": "The DFT code and BoltzTraP2 26.3.1", "known_error": "In our tests on 28 metals, its plasma frequencies missed the measured ones by 13% in the median and were mostly too high, most of all in the magnets Fe and FeSn, at 1.7 and 2.6 times the measured."}, "notes": ["BoltzTraP2 interpolated the bands from 375 irreducible k-points. The sums over the Fermi surface are at 300 K, without spin–orbit coupling. The plasma frequency is Drude's, unscreened. All electrons are taken to have one mean free path λ, which isn't calculated. Correlations that make electrons heavier are left out."], "structure": {"cell": {"a": 4.126, "b": 4.073, "c": 10.747}, "sites": [["Y", "2a", 0, 0, 0], ["Y", "2b", 0.5, 0, 0.2764], ["Cu", "2a", 0, 0, 0.7108], ["Ge", "2b", 0.5, 0, 0.5635]], "relaxed_in": "r²SCAN", "starting_structure": "a calculated one from the Open Quantum Materials Database"}, "values": {"plasma_frequency_eV": 2.45, "rms_fermi_velocity_1e5_m_per_s": 3.33, "resistivity_times_mean_free_path_1e-16_ohm_m2": 28.6, "lowest_plasma_frequency_eV": 1.72, "highest_plasma_frequency_eV": 3.43, "resistivity_times_mean_free_path_along_best_axis_1e-16_ohm_m2": 15.5, "resistivity_times_mean_free_path_along_worst_axis_1e-16_ohm_m2": 50.3}, "ground_state": {"method": "r²SCAN", "program": "dft", "energy_above_hull_meV_per_atom": 37, "magnetic_order": "none"}, "notes_on_the_results": {"notes": ["The plasma frequency is 3.43 eV along b, 1.81 along a and 1.72 along c, with a root mean square of 2.45. On their own k-mesh, these sums have 0.47 states per eV and atom at the Fermi level.", "The resistivity times λ is 15.5 × 10⁻¹⁶ Ω m² along b, 48.5 along a and 50.3 along c, with a harmonic mean of 28.6."]}, "run_times": {"this_property": ["r²SCAN single point with band energies, 3 runs (4 atoms, 480 k-points): from 17 s (bands at 156 k-points) to 25 s (bands at 320 k-points) on 4 vCPUs (AMD EPYC), summing to 64 s.", "BoltzTraP2, band interpolation and Boltzmann transport, 2 runs (4 atoms, 5 bands): 4 s (156 irreducible k-points) and 5 s (375 irreducible k-points) on 4 vCPUs (AMD EPYC).", "Together these used 4.9 vCPU-minutes."]}}